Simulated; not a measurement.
{"material": "amorphous HfO₂ on monolayer WSe₂", "family": "amorphous insulators on monolayer channels", "design": {"channel": "WSe2", "host": "Hf", "guest": "Hf", "share": 0.4, "nitrogen": 0}, "what": "one periodic stack of amorphous HfO₂ and monolayer WSe₂, with two interfaces", "formula": "Hf39W12H8O82Se24", "method": "A stack is periodic, with one perfect trigonal prismatic sheet of 12 formula units between the two faces of a film of the insulator. The film was melted and quenched alone by the learned potential PET-MAD, with every mass set to 25 u, and four hydrogens on each face, which extra anions balance (two H₂O in an oxide). Restraints kept it within 21 Å, the anions apart, and each hydrogen on an anion near its face. That potential, with D3's dispersion, laid the sheet on the film and set the stack's height. Then r²SCAN+rVV10 relaxed its atoms for up to about eight steps at Γ, and r²SCAN at one other k-point lined up the sheet and the film's middle by the potentials at their atoms. The insulator's edges are medians over 6 cells of the glass alone, which PET-MAD quenched and r²SCAN relaxed. They are from PBE0 with 1/ε∞ of exact exchange, in one snapshot of PET-MAD's zero-point and 300 K vibrations. The sheet is cut from the 2H crystal, as r²SCAN+rVV10 relaxes that. Its edges are the free sheet's in HSE06, each moved as spin–orbit coupling moves r²SCAN's. The code is our DFT code, but for the crystal, the spin–orbit shifts and the glass's ε∞, which are VASP's.", "check_against_measurements": {"summary": "This method failed its check, against 20 barriers for holes by photoemission on MoS₂ and WS₂ of one or more layers. A change of insulator was 1.31 eV off (root mean square), where 0.5 was allowed and predicting no change gives 1.28. The values were 1.0 eV off, and the worst, one each of TiO₂ and ZnO, 2.5 eV. Three changes of channel on silica were 0.95 eV off, against 0.57. Six conduction edges by internal photoemission were from 0.4 eV too low to 1.4 eV too high. These figures are from before hydrogen was tethered to the anions in the melt. The channel's gap, which the barrier for electrons subtracts, is unchecked, as are the density, the permittivity and the bonds.", "properties": {}}, "caveats": ["The barriers rest on the dipoles of the film's faces, which the potential and the assumed amount of hydrogen set, and the standard errors leave that out. The potential feels no long-range field, and nothing keeps a film unpolarised. So a stack's barriers are for the film's middle, between faces whose own can differ by 2 eV. An insulator that is grown on a sheet may meet it quite differently, and its screening of the sheet's gap isn't included.", "A stack has a gap if r²SCAN gives it over 0.3 eV at its one k-point. The others are averaged in, and the mean is unsound if they are the majority.", "By our own rule, a cell is partly crystallised if its cations' strongest Bragg peak is over half a perfect crystal's. Glassy ones have 0.15 to 0.4 of it, and some lie between.", "The hybrid's gaps of these glasses can miss those of real films by about 2 eV either way. Silica's is 9.9 eV against a measured 8.9 (Afanas'ev and Stesmans, 2000).", "The quick quench leaves defects in some films, such as molecules of water, or silicon with under four anions."], "this_stack": {"electron_barrier_ev": 1.819, "hole_barrier_ev": 2.648, "r2scan_gap_at_one_k_point_ev": 2.287}, "mean_of_all_stacks": {"electron_barrier_ev": 1.555, "hole_barrier_ev": 2.914, "percent_with_a_gap": 100.0}, "partly_crystallised": false, "strongest_bragg_peak_of_the_cations": 0.249, "closest_pair_across_without_hydrogen": {"atoms": "Se–O", "angstrom": 3.1}, "hydrogens_on_no_anion": 0, "quench_ps": 14.1, "structure_from_learned_potential": {"lattice_angstrom": [[11.424, 0.0, 0.0], [-5.712, 9.894, 0.0], [0.0, 0.0, 23.383]], "sites_fractional": [["W", 0.18, 0.7008, 0.0687], ["Se", 0.8475, 0.3681, 0.9985], ["Se", 0.847, 0.368, 0.1406], ["W", 0.3473, 0.0355, 0.0688], ["Se", 0.0135, 0.7026, 0.9985], ["Se", 0.0147, 0.7008, 0.141], ["W", 0.1806, 0.2023, 0.0698], ["Se", 0.8503, 0.872, 0.0012], ["Se", 0.8476, 0.8686, 0.1418], ["W", 0.347, 0.5349, 0.069], ["Se", 0.0135, 0.2011, 0.9987], ["Se", 0.0152, 0.2033, 0.1416], ["W", 0.5145, 0.8681, 0.0691], ["Se", 0.1802, 0.5341, 0.9977], ["Se", 0.181, 0.5355, 0.1404], ["W", 0.513, 0.368, 0.0692], ["Se", 0.1801, 0.035, 0.999], ["Se", 0.1823, 0.0365, 0.1411], ["W", 0.6807, 0.7033, 0.0701], ["Se", 0.3467, 0.3679, 0.998], ["Se", 0.3479, 0.3693, 0.1406], ["W", 0.8483, 0.0368, 0.0711], ["Se", 0.5147, 0.7018, 0.998], ["Se", 0.5129, 0.7016, 0.1404], ["W", 0.6807, 0.2014, 0.0697], ["Se", 0.3478, 0.8683, 0.9977], ["Se", 0.347, 0.8686, 0.1385], ["W", 0.8484, 0.5352, 0.0695], ["Se", 0.5145, 0.2023, 0.9982], ["Se", 0.5132, 0.2013, 0.1401], ["W", 0.0154, 0.8689, 0.0709], ["Se", 0.6811, 0.5364, 0.9989], ["Se", 0.6806, 0.5355, 0.1398], ["W", 0.0142, 0.3682, 0.0696], ["Se", 0.6827, 0.0352, 0.999], ["Se", 0.6791, 0.0346, 0.1412], ["Hf", 0.3968, 0.7037, 0.3278], ["Hf", 0.0619, 0.1113, 0.6805], ["O", 0.199, 0.0078, 0.2849], ["Hf", 0.2147, 0.2919, 0.5163], ["Hf", 0.3067, 0.9459, 0.3258], ["Hf", 0.9103, 0.0896, 0.3996], ["O", 0.6593, 0.3987, 0.6096], ["O", 0.6212, 0.5843, 0.4613], ["O", 0.4888, 0.88, 0.7778], ["O", 0.7212, 0.9228, 0.3792], ["O", 0.1073, 0.0215, 0.6175], ["O", 0.1057, 0.6343, 0.7276], ["O", 0.2937, 0.0389, 0.3948], ["O", 0.1676, 0.2981, 0.7124], ["O", 0.4182, 0.3439, 0.498], ["Hf", 0.1669, 0.4785, 0.7472], ["Hf", 0.9478, 0.681, 0.7345], ["O", 0.2548, 0.6753, 0.4737], ["O", 0.5259, 0.2995, 0.7406], ["Hf", 0.6661, 0.03, 0.804], ["O", 0.3078, 0.8667, 0.6879], ["O", 0.4786, 0.6353, 0.3879], ["O", 0.0214, 0.1312, 0.5018], ["O", 0.2599, 0.8585, 0.5793], ["O", 0.7513, 0.092, 0.7213], ["Hf", 0.3716, 0.8067, 0.5266], ["Hf", 0.0097, 0.3708, 0.593], ["O", 0.2616, 0.409, 0.8064], ["O", 0.3371, 0.8082, 0.2697], ["Hf", 0.7053, 0.9301, 0.6678], ["Hf", 0.1713, 0.6865, 0.6387], ["Hf", 0.4947, 0.6996, 0.766], ["O", 0.9903, 0.5319, 0.4468], ["Hf", 0.5156, 0.2202, 0.8199], ["O", 0.2121, 0.5693, 0.3545], ["O", 0.5157, 0.6361, 0.8437], ["Hf", 0.9063, 0.81, 0.617], ["O", 0.9663, 0.1742, 0.6124], ["Hf", 0.6532, 0.2123, 0.5929], ["O", 0.2631, 0.4044, 0.4437], ["O", 0.3545, 0.0139, 0.8042], ["O", 0.9814, 0.353, 0.7723], ["O", 0.7859, 0.6519, 0.5535], ["O", 0.8381, 0.903, 0.4842], ["O", 0.6061, 0.399, 0.86], ["O", 0.6743, 0.0399, 0.6005], ["O", 0.5684, 0.5419, 0.7563], ["Hf", 0.937, 0.6453, 0.3763], ["Hf", 0.8224, 0.303, 0.7294], ["Hf", 0.6641, 0.7085, 0.3469], ["Hf", 0.168, 0.1264, 0.3371], ["O", 0.9656, 0.2969, 0.4126], ["O", 0.505, 0.294, 0.4104], ["O", 0.9801, 0.7599, 0.4455], ["O", 0.8104, 0.4768, 0.7353], ["O", 0.4858, 0.1257, 0.3029], ["O", 0.0232, 0.8257, 0.5474], ["Hf", 0.6121, 0.4488, 0.5316], ["O", 0.2443, 0.1128, 0.7107], ["O", 0.8336, 0.2679, 0.5381], ["O", 0.801, 0.0268, 0.8552], ["Hf", 0.6547, 0.5832, 0.8351], ["O", 0.2934, 0.6546, 0.7921], ["O", 0.0488, 0.0261, 0.4046], ["Hf", 0.0387, 0.9525, 0.4842], ["Hf", 0.1888, 0.0403, 0.7966], ["Hf", 0.8139, 0.3143, 0.4491], ["O", 0.5565, 0.8332, 0.4934], ["O", 0.4621, 0.1206, 0.6229], ["O", 0.7629, 0.7618, 0.8865], ["Hf", 0.1463, 0.4931, 0.4352], ["Hf", 0.8349, 0.0659, 0.5433], ["Hf", 0.6225, 0.3286, 0.3404], ["O", 0.1359, 0.4907, 0.6569], ["O", 0.8298, 0.3153, 0.644], ["O", 0.6796, 0.2148, 0.7882], ["O", 0.0548, 0.9837, 0.8665], ["O", 0.0164, 0.0355, 0.7658], ["Hf", 0.444, 0.4376, 0.4089], ["O", 0.6534, 0.1772, 0.3984], ["O", 0.3154, 0.3076, 0.3485], ["O", 0.5621, 0.0788, 0.8717], ["O", 0.8095, 0.439, 0.3707], ["O", 0.1104, 0.8356, 0.7804], ["O", 0.8814, 0.9317, 0.6767], ["O", 0.6534, 0.3615, 0.257], ["O", 0.5975, 0.5025, 0.3454], ["O", 0.4364, 0.8737, 0.3677], ["Hf", 0.4072, 0.1435, 0.4672], ["O", 0.7002, 0.8623, 0.768], ["O", 0.5791, 0.2418, 0.5185], ["O", 0.0039, 0.1428, 0.3255], ["O", 0.7735, 0.4621, 0.49], ["O", 0.8389, 0.7134, 0.7959], ["O", 0.5362, 0.5864, 0.5683], ["O", 0.7714, 0.0961, 0.4648], ["Hf", 0.2742, 0.9994, 0.6396], ["O", 0.1002, 0.3978, 0.5173], ["O", 0.1251, 0.7397, 0.342], ["Hf", 0.9448, 0.6302, 0.5148], ["O", 0.0244, 0.5712, 0.5789], ["O", 0.231, 0.1015, 0.5047], ["Hf", 0.6413, 0.465, 0.6885], ["O", 0.2508, 0.3739, 0.5916], ["O", 0.3362, 0.2294, 0.816], ["Hf", 0.6627, 0.738, 0.514], ["O", 0.8486, 0.7302, 0.3383], ["O", 0.7639, 0.8761, 0.5854], ["O", 0.5479, 0.751, 0.675], ["O", 0.3597, 0.5402, 0.7143], ["O", 0.0516, 0.7812, 0.6599], ["O", 0.5595, 0.7225, 0.285], ["O", 0.3354, 0.6825, 0.5961], ["O", 0.4463, 0.9854, 0.4785], ["Hf", 0.5902, 0.9786, 0.4239], ["Hf", 0.3931, 0.5466, 0.6274], ["Hf", 0.2836, 0.8216, 0.7699], ["O", 0.4534, 0.4142, 0.6621], ["Hf", 0.358, 0.3476, 0.7419], ["O", 0.7973, 0.6604, 0.6752], ["Hf", 0.8641, 0.9107, 0.8204], ["H", 0.671, 0.4441, 0.2387], ["H", 0.1581, 0.6721, 0.3436], ["H", 0.3066, 0.7892, 0.2306], ["H", 0.493, 0.1478, 0.2626], ["H", 0.0668, 0.962, 0.905], ["H", 0.701, 0.7783, 0.9084], ["H", 0.6177, 0.1105, 0.9055], ["H", 0.3199, 0.4708, 0.8356]]}, "structure_after_r2scan": {"lattice_angstrom": [[11.424, 0.0, 0.0], [-5.712, 9.894, 0.0], [0.0, 0.0, 23.383]], "sites_fractional": [["W", 0.1648, 0.7642, 0.0733], ["Se", 0.8312, 0.4297, 0.0017], ["Se", 0.8324, 0.4304, 0.1449], ["W", 0.3306, 0.0966, 0.0731], ["Se", 0.9982, 0.764, 0.002], ["Se", 0.9982, 0.7633, 0.1451], ["W", 0.1645, 0.2641, 0.0736], ["Se", 0.8319, 0.9315, 0.0031], ["Se", 0.8315, 0.9297, 0.1458], ["W", 0.3329, 0.5975, 0.0733], ["Se", 0.9976, 0.2628, 0.002], ["Se", 0.9988, 0.2644, 0.1456], ["W", 0.4976, 0.9294, 0.0736], ["Se", 0.1651, 0.5969, 0.002], ["Se", 0.165, 0.5968, 0.1442], ["W", 0.4965, 0.4283, 0.0738], ["Se", 0.1641, 0.0973, 0.0021], ["Se", 0.1648, 0.0975, 0.1451], ["W", 0.6646, 0.7636, 0.0739], ["Se", 0.3314, 0.43, 0.0019], ["Se", 0.3313, 0.4305, 0.1452], ["W", 0.8327, 0.0974, 0.0745], ["Se", 0.4991, 0.7641, 0.0017], ["Se", 0.4984, 0.7638, 0.1452], ["W", 0.6646, 0.2645, 0.0738], ["Se", 0.3316, 0.9301, 0.0016], ["Se", 0.3313, 0.9311, 0.1446], ["W", 0.8321, 0.5964, 0.0734], ["Se", 0.4976, 0.2628, 0.0018], ["Se", 0.496, 0.2614, 0.1448], ["W", 0.9979, 0.9301, 0.0739], ["Se", 0.6631, 0.5947, 0.003], ["Se", 0.6647, 0.5958, 0.145], ["W", 0.9976, 0.4294, 0.0732], ["Se", 0.6662, 0.0975, 0.0037], ["Se", 0.6642, 0.0971, 0.1454], ["Hf", 0.3992, 0.6844, 0.3256], ["Hf", 0.0705, 0.0968, 0.6786], ["O", 0.2022, 0.9879, 0.2825], ["Hf", 0.2192, 0.2739, 0.5148], ["Hf", 0.3109, 0.9267, 0.3223], ["Hf", 0.9156, 0.0697, 0.4023], ["O", 0.6613, 0.3805, 0.609], ["O", 0.6264, 0.569, 0.4598], ["O", 0.496, 0.8656, 0.7738], ["O", 0.7265, 0.9035, 0.3798], ["O", 0.1115, 0.0066, 0.6135], ["O", 0.1112, 0.6158, 0.7246], ["O", 0.3, 0.0215, 0.3913], ["O", 0.1781, 0.2828, 0.7116], ["O", 0.4228, 0.3267, 0.4957], ["Hf", 0.1736, 0.4637, 0.7454], ["Hf", 0.9547, 0.6653, 0.7331], ["O", 0.2573, 0.6578, 0.473], ["O", 0.5312, 0.2857, 0.7396], ["Hf", 0.6707, 0.0153, 0.8025], ["O", 0.3127, 0.8495, 0.6859], ["O", 0.4821, 0.6183, 0.3864], ["O", 0.0244, 0.1155, 0.497], ["O", 0.2619, 0.8388, 0.5772], ["O", 0.7608, 0.0778, 0.7205], ["Hf", 0.3757, 0.7896, 0.5251], ["Hf", 0.0098, 0.3551, 0.592], ["O", 0.2731, 0.3994, 0.8058], ["O", 0.3309, 0.7814, 0.2664], ["Hf", 0.7122, 0.9136, 0.6677], ["Hf", 0.1778, 0.6699, 0.6367], ["Hf", 0.5012, 0.6838, 0.7648], ["O", 0.9929, 0.5146, 0.4467], ["Hf", 0.521, 0.2058, 0.8191], ["O", 0.2155, 0.5515, 0.3547], ["O", 0.5286, 0.6303, 0.8434], ["Hf", 0.9115, 0.7941, 0.6161], ["O", 0.9731, 0.1597, 0.6103], ["Hf", 0.6563, 0.195, 0.5918], ["O", 0.269, 0.3908, 0.4435], ["O", 0.3613, 0.9985, 0.802], ["O", 0.9892, 0.3369, 0.7709], ["O", 0.789, 0.6347, 0.5527], ["O", 0.8431, 0.8873, 0.4839], ["O", 0.6118, 0.3865, 0.8578], ["O", 0.68, 0.0241, 0.5999], ["O", 0.575, 0.5285, 0.7566], ["Hf", 0.941, 0.6255, 0.3761], ["Hf", 0.829, 0.287, 0.7289], ["Hf", 0.6671, 0.6895, 0.3456], ["Hf", 0.1699, 0.1031, 0.3368], ["O", 0.9687, 0.2799, 0.4141], ["O", 0.5133, 0.2794, 0.4094], ["O", 0.9832, 0.7415, 0.4448], ["O", 0.8173, 0.4613, 0.7341], ["O", 0.4915, 0.1086, 0.2995], ["O", 0.0265, 0.8064, 0.5466], ["Hf", 0.6147, 0.4312, 0.5311], ["O", 0.2449, 0.0866, 0.7082], ["O", 0.8375, 0.2524, 0.5368], ["O", 0.8065, 0.0125, 0.8528], ["Hf", 0.664, 0.5731, 0.8355], ["O", 0.2998, 0.6399, 0.7904], ["O", 0.0506, 0.9995, 0.4034], ["Hf", 0.0428, 0.9338, 0.4837], ["Hf", 0.1939, 0.0219, 0.7951], ["Hf", 0.8139, 0.2961, 0.4479], ["O", 0.5602, 0.815, 0.4926], ["O", 0.4651, 0.1009, 0.6211], ["O", 0.7805, 0.754, 0.8867], ["Hf", 0.148, 0.4736, 0.4349], ["Hf", 0.8389, 0.0491, 0.5427], ["Hf", 0.6258, 0.3097, 0.3389], ["O", 0.1454, 0.4725, 0.654], ["O", 0.8324, 0.2978, 0.6435], ["O", 0.6822, 0.1986, 0.7852], ["O", 0.0595, 0.959, 0.8647], ["O", 0.0247, 0.0249, 0.7651], ["Hf", 0.4481, 0.4207, 0.4081], ["O", 0.6544, 0.1565, 0.3967], ["O", 0.3166, 0.2834, 0.3507], ["O", 0.5673, 0.065, 0.8694], ["O", 0.8115, 0.4185, 0.3709], ["O", 0.1165, 0.8169, 0.7791], ["O", 0.8901, 0.9172, 0.676], ["O", 0.6619, 0.3597, 0.2569], ["O", 0.5981, 0.4837, 0.3441], ["O", 0.444, 0.8574, 0.3637], ["Hf", 0.4125, 0.1261, 0.4642], ["O", 0.7072, 0.8479, 0.7653], ["O", 0.5824, 0.2226, 0.5171], ["O", 0.0082, 0.125, 0.3281], ["O", 0.7754, 0.445, 0.4893], ["O", 0.8442, 0.699, 0.7935], ["O", 0.5392, 0.5685, 0.5665], ["O", 0.7723, 0.0779, 0.4645], ["Hf", 0.2758, 0.9805, 0.6377], ["O", 0.1079, 0.3822, 0.5185], ["O", 0.1296, 0.7237, 0.3424], ["Hf", 0.9474, 0.6124, 0.514], ["O", 0.0258, 0.5535, 0.579], ["O", 0.2361, 0.0843, 0.5015], ["Hf", 0.6481, 0.4511, 0.6882], ["O", 0.2632, 0.3504, 0.5905], ["O", 0.34, 0.2116, 0.8144], ["Hf", 0.6668, 0.7204, 0.5132], ["O", 0.8516, 0.7086, 0.3383], ["O", 0.7703, 0.8609, 0.5849], ["O", 0.5563, 0.7338, 0.6734], ["O", 0.3659, 0.526, 0.7127], ["O", 0.0596, 0.7695, 0.6591], ["O", 0.5629, 0.7037, 0.2835], ["O", 0.3413, 0.6661, 0.5946], ["O", 0.4489, 0.9665, 0.4762], ["Hf", 0.5937, 0.9591, 0.4224], ["Hf", 0.3954, 0.5272, 0.6261], ["Hf", 0.2917, 0.8075, 0.768], ["O", 0.4618, 0.4022, 0.6623], ["Hf", 0.3675, 0.3363, 0.7424], ["O", 0.8041, 0.6451, 0.6741], ["Hf", 0.8708, 0.898, 0.818], ["H", 0.6616, 0.4379, 0.2419], ["H", 0.162, 0.6556, 0.3441], ["H", 0.2658, 0.7353, 0.2364], ["H", 0.4996, 0.1303, 0.2592], ["H", 0.054, 0.9047, 0.8973], ["H", 0.7258, 0.776, 0.9109], ["H", 0.6169, 0.0912, 0.905], ["H", 0.3249, 0.4578, 0.8371]]}, "definitions": "The barrier for holes is the channel's valence edge less the insulator's, and that for electrons is the insulator's conduction edge less the channel's. By our own rule, the glass's valence edge passes over one filled level for every 20 anions, which in oxides usually puts it 0.2 to 0.7 eV under the highest, and with nitrogen can put it further. Its conduction edge passes over up to as many empty levels that are spread over fewer than ten atoms.", "run_times": ["r²SCAN and HSE06 on the channel in our DFT code, 2 runs (3 to 12 atoms): 24 to 45 s each on 16 vCPUs (AMD EPYC, Intel Xeon).", "melt, quench and vibrations of the glass with PET-MAD, 6 runs (99 atoms): 858 to 1,550 s each on 4 vCPUs (AMD EPYC, Intel Xeon).", "r²SCAN relaxation of the glass in our DFT code, 6 runs (99 atoms): 121 to 575 s each on 16 vCPUs (AMD EPYC, Intel Xeon).", "levels of the glass in our DFT code, once with HSE06 and twice with dielectric-dependent PBE0, 6 runs (99 atoms): 457 to 883 s each on 16 vCPUs (AMD EPYC, Intel Xeon).", "melt and quench of the film with PET-MAD, 16 runs (129 atoms): 1,407 to 2,046 s each on 4 vCPUs (AMD EPYC, Intel Xeon).", "relaxation of the sheet on the film with PET-MAD and D3, 16 runs (165 atoms): 352 to 694 s each on 4 vCPUs (AMD EPYC, Intel Xeon).", "r²SCAN+rVV10 relaxation of the stack in our DFT code, 16 runs (165 atoms): 98 to 439 s each on 16 vCPUs (AMD EPYC, Intel Xeon)."]}